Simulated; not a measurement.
{"title": "W dissolved in Al₃Sc", "series": ["Guests in Al₃Sc, on the Al site", "Guests in Al₃Sc, on the Sc site", "W in intermetallic compounds, on a host atom's site"], "method": "Plane-wave PAW DFT in our DFT code, in a neutral periodic cell of the ideal crystal, of fixed size, at 0 K, with no zero-point energy or spin–orbit coupling. The learned potential PET-OMat-S 1.0 proposed starting structures, and gives none of the values. r²SCAN relaxed them with quicker settings: a 2×2×2 k-mesh, a smearing of 0.2 eV, coarser grids, larger cores for a host's late metals, and plane waves that fade out around 390 eV. r²SCAN's energies are single points at those structures, on a 6×6×6 mesh (interpolated from a coarser one) with that cutoff at 390 eV and a search for lower electronic and magnetic states, and are extrapolated from a smearing of 0.1 eV to none. PBEsol, RPBE and optB86b-vdW gave single points on the coarse mesh, with spin only where r²SCAN has moments and with those structures stretched to each one's own lattice, and take r²SCAN's correction for the mesh.", "definitions": "A solution energy is that of putting one guest atom in the crystal, and is positive where that costs energy. The guest comes from body-centred cubic W. A removed host atom goes to a reservoir at either of two limits. Each is where the host meets that pure element (face-centred cubic Al; hexagonal close-packed Sc) or, if that comes first, where the other element's vacancies cost nothing. Each method has its own limits, which are named as in r²SCAN. These are outer bounds, which ignore antisites, the host's other compounds and any that the guest would form. A relaxation volume is by how much the defect would swell a free crystal, from the cell's pressure. The strain energy is roughly what that swelling would take off the solution energy, and hasn't been taken off. A route's highest saddle includes the making of any vacancy, and so is its activation energy in equilibrium, along its easiest direction. Routes and sites that aren't listed aren't compared, and may be lower.", "known_errors": "These solution energies haven't been checked against measurements. In compounds, activation energies were on average 51% off the measured ones, and 9 of 10 were too high. That misses our mark for the values. In tests, a final mesh 1.6 times as dense moved 9 solution energies by 0.03 eV on average (0.9% of their size, and 0.06 eV at most). Cells of twice the size moved 15 solution energies by 0.05 eV on average (1.4% of their size, and 0.19 eV at most). VASP in our DFT code's place moved 9 solution energies by 0.01 eV on average (0.3% of their size, and 0.03 eV at most).", "host": {"name": "Al₃Sc", "structure": "Cu₃Au type", "space_group": "Pm-3m (221)", "r²SCAN lattice constants, Å": [4.087, 4.087, 4.087], "r²SCAN bulk modulus, GPa": 94, "supercell": "108 sites, at least 12.26 Å from their images", "formation energy, eV per atom": {"r²SCAN": -0.49, "PBEsol": -0.47, "RPBE": -0.44, "optB86b-vdW": -0.48}, "r²SCAN mean Bader charges, e": {"Al": -0.42, "Sc": 1.25}, "r²SCAN chemical potentials, in eV from the pure elements'": {"Al-rich": {"Al": 0.0, "Sc": -1.96}, "Sc-rich": {"Al": -0.65, "Sc": 0.0}}}, "sites": {"on the Al site": {"solution energy, eV": {"against pure Al": {"r²SCAN": 1.32, "PBEsol": 1.36, "RPBE": 1.22, "optB86b-vdW": 1.33}, "Al-rich": {"r²SCAN": 1.32, "PBEsol": 1.36, "RPBE": 1.22, "optB86b-vdW": 1.33}, "Sc-rich": {"r²SCAN": 0.67, "PBEsol": 0.73, "RPBE": 0.64, "optB86b-vdW": 0.69}}, "agreement": "r²SCAN, PBEsol, RPBE and optB86b-vdW put its value against pure Al from 1.22 to 1.36 eV, a spread of 11% of r²SCAN's value.", "in r²SCAN": {"guest's nearest atoms' distances, Å": {"Al": [2.79, 2.79, 2.79, 2.79, 2.79, 2.79, 2.79, 2.79], "Sc": [2.92, 2.92, 2.92, 2.92]}, "guest's Bader charge, e": -2.11, "guest's Bader volume, Å³": 27.5, "guest's moment, μB": 0.0, "relaxation volume, Å³": 2.4, "those distances in the perfect crystal, Å": {"Al": [2.89, 2.89, 2.89, 2.89, 2.89, 2.89, 2.89, 2.89], "Sc": [2.89, 2.89, 2.89, 2.89]}, "guest's distance from the site, Å": 0.0, "largest move of a host atom, Å": 0.11, "strain energy of the fixed cell, eV": 0.0, "atoms around the guest (x y z from it, Å)": "Al -1.95 0.00 1.99; Al 0.00 1.95 1.99; Al 0.00 -1.95 1.99; Al 1.95 0.00 1.99; Al 0.00 1.95 -1.99; Al -1.95 0.00 -1.99; Al 0.00 -1.95 -1.99; Al 1.95 0.00 -1.99; Sc 2.06 -2.06 0.00; Sc -2.06 -2.06 0.00; Sc 2.06 2.06 0.00; Sc -2.06 2.06 0.00"}}, "on the Sc site": {"solution energy, eV": {"against pure Sc": {"r²SCAN": 2.33, "PBEsol": 2.3, "RPBE": 2.19, "optB86b-vdW": 2.36}, "Al-rich": {"r²SCAN": 0.37, "PBEsol": 0.42, "RPBE": 0.44, "optB86b-vdW": 0.45}, "Sc-rich": {"r²SCAN": 2.33, "PBEsol": 2.3, "RPBE": 2.19, "optB86b-vdW": 2.36}}, "agreement": "r²SCAN, PBEsol, RPBE and optB86b-vdW put its value against pure Sc from 2.19 to 2.36 eV, a spread of 7% of r²SCAN's value.", "in r²SCAN": {"guest's nearest atoms' distances, Å": {"Al": [2.83, 2.83, 2.83, 2.84, 2.84, 2.84, 2.84, 2.84, 2.84, 2.84, 2.84, 2.84]}, "guest's Bader charge, e": -2.49, "guest's Bader volume, Å³": 30.1, "guest's moment, μB": 0.0, "relaxation volume, Å³": -11.2, "those distances in the perfect crystal, Å": {"Al": [2.89, 2.89, 2.89, 2.89, 2.89, 2.89, 2.89, 2.89, 2.89, 2.89, 2.89, 2.89]}, "guest's distance from the site, Å": 0.0, "largest move of a host atom, Å": 0.05, "strain energy of the fixed cell, eV": 0.02, "atoms around the guest (x y z from it, Å)": "Al 0.00 -2.00 2.00; Al -2.00 0.00 2.00; Al -2.01 -2.00 0.00; Al 2.01 -2.00 0.00; Al 2.01 0.00 2.00; Al 0.00 2.01 2.00; Al 0.00 -2.00 -2.01; Al -2.00 2.01 0.00; Al -2.00 0.00 -2.01; Al 2.01 2.01 0.00; Al 2.01 0.00 -2.01; Al 0.00 2.01 -2.01"}}}, "compared": {"Al-rich": {"lowest of these sites": {"r²SCAN": "Sc site", "PBEsol": "Sc site", "RPBE": "Sc site", "optB86b-vdW": "Sc site"}, "each route's highest saddle over the guest on its lowest site, eV": {"by Al vacancies": {"r²SCAN": 4.66, "PBEsol": 4.57, "RPBE": 4.16, "optB86b-vdW": 4.35}}}, "Sc-rich": {"lowest of these sites": {"r²SCAN": "Al site", "PBEsol": "Al site", "RPBE": "Al site", "optB86b-vdW": "Al site"}, "each route's highest saddle over the guest on its lowest site, eV": {"by Al vacancies": {"r²SCAN": 3.05, "PBEsol": 3.0, "RPBE": 2.79, "optB86b-vdW": 2.83}}}}, "run_times": ["r²SCAN relaxation of the perfect supercell, in our DFT code (108 atoms): 33 s on 16 vCPUs (AMD EPYC).", "r²SCAN single points at the full cutoff, on the fine mesh with a search for lower electronic states, and on the coarse mesh, in our DFT code, 3 runs (108 atoms): 453 to 504 s each on 16 vCPUs (AMD EPYC).", "single points in PBEsol, RPBE, optB86b-vdW, in our DFT code, 3 runs (108 atoms): 71 to 94 s each on 8 vCPUs (AMD EPYC).", "relaxations of a reference crystal or molecule in each functional, in our DFT code, 8 runs (1 to 4 atoms): 4 to 13 s each on 8 vCPUs (AMD EPYC).", "a search for single sites' forms with the learned potential PET-OMat-S 1.0, which only proposes structures, 2 runs (108 atoms): 47 to 48 s each on 4 vCPUs (Intel Xeon).", "r²SCAN relaxations of one site, in our DFT code, 2 runs (108 atoms): 145 to 164 s each on 8 vCPUs (AMD EPYC, Intel Xeon)."]}